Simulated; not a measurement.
{"formula": "MgHf(SO4)3", "space_group": "R3c", "property": "orbital make-up of the electronic states", "method": {"name": "r²SCAN, with Löwdin's projections of the states", "program": "our DFT code", "known_error": "In our tests on 61 crystals, our DFT code and VASP agreed within 0.05 eV on a centre and 1 point on a share nine times in ten, but another choice of orbitals often changes a share by 10 to 60% of itself, and typically moves a centre by 0.1 eV, or by 0.3 for an early metal's d and 0.7 for a metal's p."}, "notes": ["Our DFT code projects the states on free atoms' orbitals, made orthogonal by Löwdin's method, and our own script averages over energy, so counts and shares are approximate.", "A shell's centre is the mean energy of the middle 80% of its filled states, over all its element's atoms, and its marks are the means around their 10% and 90% points. Its count includes its share of the bonds, so a formally empty shell has one too.", "What a shell has below the lowest energy that is counted, as in the 2s bands of N, O and F, is left out, so its count can be short.", "Energies are from the valence-band top, and states are counted down to −12 eV. A shell may have gaps between its marks, so its centre is a mean and needn't be a level. Weight in a distant band can pull a mark far out, and the centre too.", "The shares of the highest filled and the lowest empty state are means over any states that are degenerate with them. Those within 0.3 eV can differ, since a flatter band nearby can outweigh that state.", "The rest of the states lies in shells that aren't named, such as most elements' outer s, or in no orbital, as between the atoms. Most metals' empty p shells aren't projected on, so their neighbours' counts and shares take in part of that weight.", "These states are calculated without spin–orbit coupling, which would split Hf 5d.", "The remaining notes are on the crystal's structure and ground state.", "The gap in r²SCAN is typically 20 to 30% too narrow, by our tests."], "values": {"filled_shells": {"Hf 5d": {"electrons_per_atom": 1.7, "centre_eV": -4.72, "lower_mark_eV": -9.5, "upper_mark_eV": -1.1}, "S 3p": {"electrons_per_atom": 1.2, "centre_eV": -6.27, "lower_mark_eV": -7.6, "upper_mark_eV": -3.0}, "O 2p": {"electrons_per_atom": 4.9, "centre_eV": -2.98, "lower_mark_eV": -7.2, "upper_mark_eV": -0.4}}, "shares_within_0.3_eV_of_the_valence_band_top_percent": {"O 2p": 99, "the rest": 1}, "shares_within_0.3_eV_of_the_conduction_band_bottom_percent": {"Hf 5d": 75, "O 2p": 13, "S 3p": 5, "the rest": 7}, "shares_of_the_highest_filled_state_percent": {"O 2p": 99, "the rest": 1}, "shares_of_the_lowest_empty_state_percent": {"Hf 5d": 74, "O 2p": 11, "S 3p": 6, "the rest": 10}}, "structure": {"cell": {"a": 8.717, "c": 22.46}, "sites": [["Mg", "6a", 0, 0, -0.0011], ["Hf", "6a", 0, 0, 0.2108], ["S", "18b", 0.0083, 0.2911, 0.1027], ["O", "18b", 0.0287, 0.206, 0.7625], ["O", "18b", 0.031, 0.2067, 0.0508], ["O", "18b", 0.1567, 0.4627, 0.8233], ["O", "18b", 0.1581, 0.4649, 0.1128]], "relaxed_in": "r²SCAN", "starting_structure": "a calculated one from the Materials Project"}, "ground_state": {"method": "r²SCAN", "program": "our DFT code", "energy_above_hull_meV_per_atom": 0, "magnetic_order": "none"}, "run_times": {"this_property": ["Our DFT code, r²SCAN single point with density of states (34 atoms, 4×4×4 k-mesh, 8×8×8 k-mesh for the density of states): 91 s on 16 vCPUs (AMD EPYC)."]}}